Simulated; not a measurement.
{"formula": "MgB2C2", "space_group": "Cmce", "property": "point defect", "of": {"defect": "interstitial B"}, "method": {"name": "r²SCAN supercell at one k-point, searched from several starting structures in PBEsol, corrected for its size, and set against HSE06's band edges", "program": "VASP 6.6.1, with our DFT code for the band edges and the permittivity, and pydefect 0.10.1 for the correction", "known_error": "This sort of defect wasn't checked systematically, but donors' levels deeper than 0.1 eV were 0.4 eV from measured ones on average, and anion vacancies' 0.6 eV; formation energies were 0.5 eV off for Schottky and Frenkel pairs, nearly all in halides, and a like calculation of neutral oxygen vacancies was 0.8 eV off."}, "notes": ["The remaining notes are on the crystal's structure and ground state.", "The gap in r²SCAN is typically 20 to 30% too narrow, by our tests."], "caution": "Some of these results are doubtful; see the notes after them.", "structure": {"cell": {"a": 10.881, "b": 9.429, "c": 7.413}, "sites": [["Mg", "8d", 0.1523, 0, 0], ["Mg", "8f", 0, 0.221, 0.4893], ["B", "8e", 0.25, 0.0941, 0.25], ["B", "8f", 0, 0.0883, 0.2242], ["B", "16g", 0.1278, 0.1592, 0.7448], ["C", "8e", 0.25, 0.4267, 0.25], ["C", "8f", 0, 0.0795, 0.7696], ["C", "16g", 0.1245, 0.1746, 0.2238]], "relaxed_in": "r²SCAN", "starting_structure": "a calculated one from the Materials Project"}, "values": {"host_band_gap_eV": 1.89, "stable_charges": [3, 1, 0, -1, -2], "further_charges_may_be_stable": true, "transition_levels": [{"charges": "+3/+1", "above_valence_band_eV": 0.68, "below_conduction_band_eV": 1.22}, {"charges": "+1/0", "above_valence_band_eV": 0.98, "below_conduction_band_eV": 0.92}, {"charges": "0/-1", "above_valence_band_eV": 1.19, "below_conduction_band_eV": 0.7}, {"charges": "-1/-2", "above_valence_band_eV": 1.75, "below_conduction_band_eV": 0.14}], "formation_energy_with_fermi_level_at_valence_band_top_eV": {"+3": 0.99, "+2": 1.7, "+1": 2.34, "0": 3.31, "-1": 4.5, "-2": 6.26, "-3": 8.51}, "formation_energy_with_fermi_level_in_mid_gap_eV": 3.28, "growth_for_these_energies": {"favours_the_defect": "most", "chemical_potentials_from_elements_at_0_K_eV": {"B": -0.18}, "in_equilibrium_with": ["solid MgB₁₂C₂ from the Materials Project"]}, "opposite_growth": {"chemical_potentials_from_elements_at_0_K_eV": {"B": -0.57}, "in_equilibrium_with": ["elemental C", "elemental Mg"], "adds_to_formation_energy_eV": 0.39}, "unpaired_electrons": {"+3": 0, "+1": 0, "0": 1, "-1": 0, "-2": 1}}, "ground_state": {"method": "r²SCAN", "program": "our DFT code", "energy_above_hull_meV_per_atom": 0, "magnetic_order": "none"}, "notes_on_the_results": {"notes": ["Charges from +3 to −3 were calculated, in a supercell of 120 atoms whose images lie 10.3 Å apart. There, at one mean-value k-point, away from Γ, VASP relaxed about 75 defect structures with PBEsol, and then, with r²SCAN, the best at each charge that the defect held. A relaxation stops, often at its first step in the second functional, once it is predicted to gain under 4 meV more in the first or 8 meV in the second, and that gain is counted. One that runs out of steps may have up to 50 meV left. The size correction (after Kumagai and Oba) uses a static permittivity of 9.4 to 14.5 by axis.", "Aligned by the mean electrostatic potential, HSE06's valence-band top lies 0.53 eV below r²SCAN's, and its conduction-band bottom 0.06 eV above r²SCAN's, whose gap is 1.31 eV with the supercell's settings. Unless it is said below, a deep level stays put while those edges move, so its depth changes by that edge's shift.", "The level (+3/+1) takes more than one electron at once, but there the charge +2 lies 0.03 eV higher, so near that a negative U isn't shown.", "At a charge of +3, it has 3 C at 1.60 to 1.75 Å and 1 B at 1.72 Å, and one Mg atom has moved 2.6 Å away from it. At a charge of +1, it has 3 C at 1.81 to 1.88 Å and 3 B at 1.87 to 1.99 Å. At a charge of 0, with one unpaired electron and 36% of the atoms' spin on one B and one C, it has 1 C at 1.49 Å and 1 B at 1.75 Å. At a charge of −1, it has 1 C at 1.52 Å and 1 B at 1.70 Å. At a charge of −2, with one unpaired electron and 46% of the atoms' spin on three B, it has 1 C at 1.54 Å and 3 B at 1.71 to 1.87 Å.", "From its element at 0 K, whatever else that would form, it costs 0.18 eV less.", "At a charge of 0 the defect can capture a hole from the valence-band top, which frees 0.98 eV. Its luminescence isn't settled, since the runs of the two charges have the added atom or a neighbour in quite different places, which may be other forms, or only other sites of the same kind, so these numbers are only for information. The atoms then move, and give 0.48 eV to phonons, so the emission peaks at 0.49 eV. Of that relaxation, 0.06 eV is the correction for the cell's size, mostly for the ions' polarisation beyond it. The motion and its forces are only those within the cell. By the forces that set off that motion, the phonons' mean energy is 60 meV, and so the Huang–Rhys factor is 8.0. That makes the band 0.40 eV wide at half its height in the cold, and 0.44 eV at 300 K. The two states' parabolas cross 0.13 eV up, which is the classical barrier to capture without light. Any error in HSE06's gap passes into these energies. The atoms' path between the two charges isn't known, so the phonons' energy, the Huang–Rhys factor and the barrier can't be trusted. In our tests in GaN, this method's emission peaks were 0.15 to 0.9 eV too low.", "That near the conduction-band bottom, and at so high a charge, (−1/−2) may not lie in the gap at all, given the error of the correction for the cell's size. At charges of +3, +1, −1 and −3, 14 of the structures began with this B exchanged with a nearby Mg. Low-lying results were relaxed at neighbouring charges too. At least one of those runs didn't settle, or rearranged the whole cell, and is left out. The promising ones were relaxed with r²SCAN too, and were to count only where they lay over 0.05 eV below the best other structure. In VASP's runs with r²SCAN, those led to a lower structure than the rest of the search did, by 0.74 eV at +3, 0.32 eV at +2, 0.49 eV at −1, 0.35 eV at −2 and 0.17 eV at −3. At +3 and +2 this B has taken the place of one Mg, and lies 0.89 to 1.06 Å from that site. So the defect is there really B on Mg's site, with an interstitial Mg 2.55 to 2.98 Å away. At +3 that Mg has 6 C at 2.22 to 2.46 Å and 6 B at 2.26 to 2.45 Å. At −1, −2 and −3 this B still lies between the sites, and has taken no other element's. No barrier between the forms was calculated, so a higher one may persist, with other levels. Not every stable charge has that form, and a level between two forms holds only in equilibrium, since the atoms have to change places. At +1 a structure with this B on Mg's site and one with it as an ordinary interstitial are about equally low, so which of them the defect takes is uncertain. Once this B has the site of one Mg, and that atom lies about 3.2 Å away or more, the two are taken as separate defects, and aren't counted here. Those may together cost less.", "Where this defect's charge is +3 or +2, an atom has left its site, or a carrier lies some way off, so the defect has no clear centre. The size correction's point charge is then put at whichever of several places, among the defect's parts, makes the correction largest. One point charge describes so extended a defect only roughly, so those energies and their levels are less sure.", "The charge 0 is stable by only 0.11 eV, which is within this method's error, so it may not be stable at all. Each charge's spin was chosen in PBEsol, at a k-point that splits degenerate levels, so a higher one may be the true one. Only its likeliest places were calculated, so a lower one may have been missed. Only the nearest neighbours are listed, so longer bonds may be left out.", "The search started with this B in the crystal's open spaces, in a bond, and sharing a site with an atom of each element, though the outermost charges may have begun only in the open spaces. Where that left a charge with several likely forms, r²SCAN relaxed each, and chose among them. A lower form that none of the starts leads to isn't ruled out."]}, "run_times": {"this_property": ["Our DFT code, r²SCAN single point (40 atoms, 32 k-points): 12 s on 4 vCPUs (AMD EPYC).", "Our DFT code, HSE06 single point with band energies (40 atoms, 48 k-points, bands at 3 k-points): 4.1 min on 16 vCPUs (AMD EPYC).", "Our DFT code, r²SCAN single point with band energies (40 atoms, 48 k-points, bands at 4 k-points): 7 s on 16 vCPUs (AMD EPYC).", "Our DFT code, r²SCAN DFPT Γ-point phonons, permittivity and Born charges with their ground state (40 atoms, 72 k-points, further k-points of its own for the field's response): 3.1 min on 16 vCPUs (AMD EPYC).", "pydefect, finite-size charge corrections, 96 runs: 2 to 5 s each on 4 vCPUs, summing to 5.4 min.", "Its runs, timed or not, include those on the perfect crystal, and any on an element, but not those behind its hull of competing phases."]}}